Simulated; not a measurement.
{"formula": "Zr3NbC2N2", "space_group": "R-3m", "property": "Bader charges", "method": {"name": "r²SCAN, with Bader's analysis of the density", "program": "our DFT code", "known_error": "In our tests on over 100 crystals, our DFT code's and VASP's mean charges of an element differed by 0.01 e in the median, and by about 0.3 e at most, in perchlorates, where our DFT code's match a calculation with all the electrons."}, "notes": ["Sites are numbered by element in the order of the structure's list, and are given only where an element's atoms differ by 0.05 e or more.", "A Bader charge is not an oxidation state: in a salt it's usually smaller, and in an alloy it also counts how the atoms share the space.", "Our own script averages the atoms' charges, and gives any maximum of the density on a bond between two like atoms of a non-metal or metalloid to those atoms.", "Electrons between the atoms, as in an electride, count as an atom's unless the density has a maximum there."], "structure": {"cell": {"a": 3.248, "c": 31.789}, "sites": [["Zr", "3a", 0, 0, 0], ["Zr", "6c", 0, 0, 0.248], ["Nb", "3b", 0, 0, 0.5], ["C", "6c", 0, 0, 0.1265], ["N", "6c", 0, 0, 0.3744]], "relaxed_in": "r²SCAN", "starting_structure": "a calculated one, made by putting other elements into a structure from the Materials Project or the Crystallography Open Database and relaxing it with the learned potential PET-OMat"}, "values": {"mean_charges_e": {"Zr": 2.01, "Nb": 1.82, "C": -1.99, "N": -1.94}, "charges_of_unlike_sites_e": {"Zr1": 2.06, "Zr2": 1.99}, "mean_basin_volumes_Å3": {"Zr": 11.3, "Nb": 11.3, "C": 12.9, "N": 12.9}}, "ground_state": {"method": "r²SCAN", "program": "our DFT code", "energy_above_hull_meV_per_atom": 6, "magnetic_order": "none"}, "run_times": {"this_property": ["Our DFT code, r²SCAN single point with Bader charges (8 atoms, 1,024 k-points): 16 s on 4 vCPUs (AMD EPYC)."]}}